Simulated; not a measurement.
{"formula": "C25H35NO4", "space_group": "P1", "property": "spin–orbit splittings at the band edges", "method": {"name": "r²SCAN with spin–orbit coupling", "program": "dft", "known_error": "In our tests on 11 semiconductors with no atom heavier than tellurium, r²SCAN's split-off energies were typically 5% under the measured ones (in Carrier and Wei, arXiv:cond-mat/0403409), while its gaps are usually too narrow, and its spin splittings have had only one test against measurement (Sakano et al., arXiv:1205.3005)."}, "notes": ["The bands, and so the gap, were made self-consistent with spin–orbit coupling, with no atom moved.", "Coordinates of k are in the reciprocal axes of the conventional cell.", "The remaining notes are on the crystal's structure and ground state.", "In a crystal of molecules, the gap in r²SCAN+rVV10 was typically 35 to 45% narrower than by G₀W₀ in our tests."], "values": {"r²SCAN_gap_without_the_coupling_eV": 3.7, "r²SCAN_gap_with_the_coupling_eV": 3.7, "valence_top_at": "zone-boundary point k = (0, 0.5, −0.5)", "conduction_bottom_at": "zone-boundary point k = (0, 0.5, −0.5)", "valence_spin_splitting_meV": 0, "valence_spin_splitting_coefficient_α_eV_Å": "under 0.05", "conduction_spin_splitting_meV": 0, "conduction_spin_splitting_coefficient_α_eV_Å": "under 0.05"}, "structure": {"cell": {"a": 7.763, "b": 7.785, "c": 9.89, "alpha": 91.95, "beta": 106.73, "gamma": 106.75}, "sites": [["C", "1a", 0, 0, 0], ["C", "1a", 0.0046, 0.0072, 0.1529], ["C", "1a", -0.0003, 0.026, 0.4339], ["C", "1a", 0.0232, 0.6363, 0.6418], ["C", "1a", 0.1345, 0.1498, 0.2535], ["C", "1a", 0.1327, 0.1581, 0.3936], ["C", "1a", 0.1085, 0.5339, 0.5577], ["C", "1a", 0.1301, 0.8963, 0.97], ["C", "1a", 0.1815, 0.7697, 0.7616], ["C", "1a", 0.2318, 0.6903, 0.1081], ["C", "1a", 0.2549, 0.6601, 0.502], ["C", "1a", 0.3378, 0.9775, 0.0577], ["C", "1a", 0.3376, 0.891, 0.7116], ["C", "1a", 0.3851, 0.2793, 0.9653], ["C", "1a", 0.3908, 0.8498, 0.1369], ["C", "1a", 0.4164, 0.7857, 0.6241], ["C", "1a", 0.5737, 0.4122, 0.9672], ["C", "1a", 0.5614, 0.9145, 0.5685], ["C", "1a", 0.6448, 0.2091, 0.1341], ["C", "1a", 0.7044, 0.4085, 0.1156], ["C", "1a", 0.6871, 0.4219, 0.5716], ["C", "1a", 0.8693, 0.509, 0.6943], ["C", "1a", 0.876, 0.8718, 0.1945], ["C", "1a", 0.8731, 0.8817, 0.334], ["C", "1a", 0.9355, 0.3643, 0.7752], ["H", "1a", -0.0046, 0.0348, 0.5425], ["H", "1a", -0.0041, 0.4412, 0.4698], ["H", "1a", 0.051, 0.1381, 0.9754], ["H", "1a", 0.066, 0.4232, 0.863], ["H", "1a", 0.1766, 0.4495, 0.6272], ["H", "1a", 0.2328, 0.2582, 0.2221], ["H", "1a", 0.2336, 0.2701, 0.4706], ["H", "1a", 0.1885, 0.7421, 0.4287], ["H", "1a", 0.2429, 0.6953, 0.8443], ["H", "1a", 0.2796, 0.9837, 0.6455], ["H", "1a", 0.3106, 0.3477, 1.0161], ["H", "1a", 0.2925, 0.2151, 0.8592], ["H", "1a", 0.3096, 0.5826, 0.4397], ["H", "1a", 0.4522, 0.9728, 0.8041], ["H", "1a", 0.4859, 0.7018, 0.6939], ["H", "1a", 0.5282, 0.861, 0.209], ["H", "1a", 0.4922, -0.0117, 0.4892], ["H", "1a", 0.5626, 0.5463, 0.9473], ["H", "1a", 0.5762, 0.3399, 0.6113], ["H", "1a", 0.6304, 0.8406, 0.5167], ["H", "1a", 0.6243, 0.3637, 0.8856], ["H", "1a", 0.6656, 0.184, 0.245], ["H", "1a", 0.634, 0.5238, 0.515], ["H", "1a", 0.6748, 0.4865, 0.1955], ["H", "1a", 0.6703, 1.0145, 0.6533], ["H", "1a", 0.7191, 0.1344, 0.0888], ["H", "1a", 0.7075, 0.332, 0.4944], ["H", "1a", 0.7709, 0.7759, 0.3646], ["H", "1a", 0.7755, 0.7625, 0.1153], ["H", "1a", 0.8545, 0.4616, 0.1261], ["H", "1a", 0.8216, 0.8866, 0.8176], ["H", "1a", 0.8295, 0.2875, 0.8213], ["H", "1a", 0.8365, 0.5927, 0.7686], ["H", "1a", 0.9583, 0.2673, 0.7049], ["H", "1a", 0.9552, 0.7188, 0.5703], ["O", "1a", 0.0762, 0.7196, 0.0105], ["O", "1a", 0.0973, 0.8849, 0.8227], ["O", "1a", 0.2142, 0.5436, 0.1507], ["O", "1a", 0.8122, 0.9139, 0.9109], ["N", "1a", 0.4425, 0.1437, 0.0526]], "relaxed_in": "r²SCAN+rVV10", "starting_structure": "a measured one from the Crystallography Open Database"}, "ground_state": {"method": "r²SCAN+rVV10", "program": "dft", "energy_above_hull_meV_per_atom": 133, "magnetic_order": "none"}, "notes_on_the_results": {"notes": ["Without the coupling, neither edge is a threefold level that lies clear of the other bands, so no split-off energy is given.", "Spins at the valence edge: the band's two branches lie within 1 meV of each other. Near the zone-boundary point k = (0, 0.5, −0.5) they have no splitting that is linear in k, or one with a coefficient under 0.05 eV Å.", "Spins at the conduction edge: the band's two branches lie within 1 meV of each other. Near the zone-boundary point k = (0, 0.5, −0.5) they have no splitting that is linear in k, or one with a coefficient under 0.05 eV Å.", "The remaining notes are on the crystal's structure and ground state.", "Its volume ends 8% smaller than in the measured structure from which it began. The calculation leaves out thermal and zero-point expansion."]}, "run_times": {"this_property": ["r²SCAN single point, 2 runs (65 atoms): 8 s (18 k-points) and 23 s (80 k-points) on 16 vCPUs (AMD EPYC).", "r²SCAN single point with band energies, 2 runs (65 atoms, 18 k-points): 33 s (bands at 47 k-points) and 41 s (bands at 106 k-points) on 16 vCPUs (AMD EPYC).", "r²SCAN+SOC single point with band energies (65 atoms, 18 k-points, with a search for the band edges over many further k-points): 3.9 min on 16 vCPUs (Intel Xeon).", "Together these used 90 vCPU-minutes."]}}